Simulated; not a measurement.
{"formula": "NaH4F5", "space_group": "I4_1/a", "property": "orbital make-up of the electronic states", "method": {"name": "r²SCAN, with Löwdin's projections of the states", "program": "our DFT code", "known_error": "In our tests on 61 crystals, our DFT code and VASP agreed within 0.05 eV on a centre and 1 point on a share nine times in ten, but another choice of orbitals often changes a share by 10 to 60% of itself, and typically moves a centre by 0.1 eV, or by 0.3 for an early metal's d and 0.7 for a metal's p."}, "notes": ["Our DFT code projects the states on free atoms' orbitals, made orthogonal by Löwdin's method, and our own script averages over energy, so counts and shares are approximate.", "A shell's centre is the mean energy of the middle 80% of its filled states, over all its element's atoms, and its marks are the means around their 10% and 90% points. Its count includes its share of the bonds, so a formally empty shell has one too.", "What a shell has below the lowest energy that is counted, as in the 2s bands of N, O and F, is left out, so its count can be short.", "Energies are from the valence-band top, and states are counted down to −12 eV. A shell may have gaps between its marks, so its centre is a mean and needn't be a level. Weight in a distant band can pull a mark far out, and the centre too.", "The shares of the highest filled and the lowest empty state are means over any states that are degenerate with them. Those within 0.3 eV can differ, since a flatter band nearby can outweigh that state.", "The remaining notes are on the crystal's structure and ground state.", "The gap of a halide in r²SCAN is typically 25 to 35% too narrow, by our tests."], "caution": "Some of these results are doubtful; see the notes after them.", "structure": {"origin_choice": 2, "cell": {"a": 5.938, "c": 11.539}, "sites": [["Na", "4a", 0, 0.25, 0.125], ["H", "16f", 0.1219, 0.0775, 0.6889], ["F", "4b", 0, 0.25, 0.625], ["F", "16f", 0.2126, 0.0442, 0.9801]], "relaxed_in": "r²SCAN", "starting_structure": "a calculated one from the Open Quantum Materials Database"}, "values": {"filled_shells": {"H 1s": {"electrons_per_atom": 0.3, "centre_eV": -4.58, "lower_mark_eV": -5.0, "upper_mark_eV": -3.6}, "F 2p": {"electrons_per_atom": 5.6, "centre_eV": -1.23, "lower_mark_eV": -4.6, "upper_mark_eV": -0.1}}, "shares_within_0.3_eV_of_the_valence_band_top_percent": {"F 2p": 100}, "shares_within_0.3_eV_of_the_conduction_band_bottom_percent": {"H 1s": 26, "F 2p": 2, "the rest": 72}, "shares_of_the_highest_filled_state_percent": {"F 2p": 100}, "shares_of_the_lowest_empty_state_percent": {"H 1s": 25, "F 2p": 1, "the rest": 74}}, "ground_state": {"method": "r²SCAN", "program": "our DFT code", "energy_above_hull_meV_per_atom": 0, "magnetic_order": "none"}, "notes_on_the_results": {"notes": ["The rest of the states lies in shells that aren't named, such as most elements' outer s, or in no orbital, as between the atoms. At the conduction-band bottom it is so large that the named shells are a poor description. Most metals' empty p shells aren't projected on, so their neighbours' counts and shares take in part of that weight."]}, "run_times": {"this_property": ["Our DFT code, r²SCAN single point with density of states (20 atoms, 5×5×5 k-mesh, 11×11×11 k-mesh for the density of states): 13 s on 16 vCPUs (AMD EPYC)."]}}